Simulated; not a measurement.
{"formula": "La4TeS3", "space_group": "P6_3/mmc", "property": "orbital make-up of the electronic states", "method": {"name": "r²SCAN+rVV10, with Löwdin's projections of the states", "program": "our DFT code", "known_error": "In our tests on 61 crystals, our DFT code and VASP agreed within 0.05 eV on a centre and 1 point on a share nine times in ten, but another choice of orbitals often changes a share by 10 to 60% of itself, and typically moves a centre by 0.1 eV, or by 0.3 for an early metal's d and 0.7 for a metal's p."}, "notes": ["Our DFT code projects the states on free atoms' orbitals, made orthogonal by Löwdin's method, and our own script averages over energy, so counts and shares are approximate.", "A shell's centre is the mean energy of the middle 80% of its filled states, over all its element's atoms, and its marks are the means around their 10% and 90% points. Its count includes its share of the bonds, so a formally empty shell has one too.", "Energies are from the Fermi level, and states are counted down to −12 eV, or −17 for La 5d, Te 5s, Te 5p and S 3p. A shell may have gaps between its marks, so its centre is a mean and needn't be a level. Weight in a distant band can pull a mark far out, and the centre too.", "Densities of states are of both spins, and are converged to about 5%, except beside narrow peaks and in dips. Those at the Fermi level are averaged over about 0.1 eV, so beside a steep edge they take in its tail.", "The rest of the states lies in shells that aren't named, such as most elements' outer s, or in no orbital, as between the atoms. Most metals' empty p shells aren't projected on, so their neighbours' counts and shares take in part of that weight.", "The d shell of La is wide enough to take in part of the neighbours' states, so its weight in the filled states and at the Fermi level can be too high.", "The f shell of La is empty in the free atom, so its count is mixed in from other states, and its weight in the filled states and at the Fermi level depends much on the projection.", "These states are calculated without spin–orbit coupling, which would split Te 5p."], "values": {"filled_shells": {"La 5d": {"electrons_per_atom": 2.1, "centre_eV": null, "lower_mark_eV": null, "upper_mark_eV": -0.3}, "La 4f": {"electrons_per_atom": 0.2, "centre_eV": -2.47, "lower_mark_eV": -5.0, "upper_mark_eV": -0.2}, "Te 5s": {"electrons_per_atom": 1.6, "centre_eV": -11.81, "lower_mark_eV": -12.0, "upper_mark_eV": -11.7}, "Te 5p": {"electrons_per_atom": 4.4, "centre_eV": -3.47, "lower_mark_eV": -4.6, "upper_mark_eV": -2.6}, "S 3p": {"electrons_per_atom": 4.5, "centre_eV": -4.67, "lower_mark_eV": -5.4, "upper_mark_eV": -4.0}}, "states_at_the_fermi_level_per_eV_per_atom": 0.35, "mean_states_per_eV_per_atom_in_ranges_from_the_fermi_level": {"−1.5 to 0 eV": 0.32, "−0.3 to 0 eV": 0.41, "0 to 0.3 eV": 0.46, "0 to 1.5 eV": 0.95}, "shares_at_the_fermi_level_percent": {"La 5d": 73, "La 4f": 16, "S 3p": 4, "Te 5p": 1, "the rest": 6}, "states_at_the_fermi_level_per_eV_per_atom_of_its_element": {"La 5d": 0.51, "La 4f": 0.11, "Te 5s": 0.002, "Te 5p": 0.037, "S 3p": 0.038}}, "structure": {"cell": {"a": 4.211, "c": 28.429}, "sites": [["La", "4e", 0, 0, 0.1733], ["La", "4f", "1/3", "2/3", 0.0605], ["Te", "2c", "1/3", "2/3", 0.25], ["S", "2a", 0, 0, 0], ["S", "4f", "1/3", "2/3", 0.6169]], "relaxed_in": "r²SCAN+rVV10", "starting_structure": "a calculated one from the Alexandria database"}, "ground_state": {"method": "r²SCAN+rVV10", "program": "our DFT code", "energy_above_hull_meV_per_atom": 12, "magnetic_order": "none"}, "notes_on_the_results": {"notes": ["Part of La 5d lies far down, among the s bands, which pull its lower mark down to −9.1 eV, and can pull its centre too, which comes out at −3.19 eV, so neither is given as a value.", "Within 1.5 eV of the Fermi level the density of states, per eV and atom and averaged over about 0.1 eV, is highest (2.95) at the upper end of that range. Within 1.5 eV of the Fermi level it is lowest (0.14) at the lower end of that range."]}, "run_times": {"this_property": ["Our DFT code, r²SCAN+rVV10 single point with density of states (16 atoms, 300 k-points, 972-point k-mesh for the density of states): 42 s on 16 vCPUs (AMD EPYC)."]}}